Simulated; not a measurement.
{"step": "CH3I* → CH3* + I*", "face": "NiSi(010)", "about": "Part of a network of reactions for the thermal atomic layer deposition of NiSi on itself. The slab was cut from the crystal at rev-vdW-DF2's lattice (a = 5.156, b = 3.364, c = 5.600 Å), and is 6.7 Å thick, with its lowest 40% of atoms held and Ni and Si outermost. In rev-vdW-DF2 its surface energy is 16% above that of the lowest face that was tried, (111), at chemical potentials midway between those of the film's equilibria with its two neighbouring solids. In rev-vdW-DF2's tests of this slab with Cl, CO and an adatom, a finer k-mesh than the energies' moved an energy of adsorption by up to 0.01 eV (0.9%), a wider cell (where the site was the same) by 0.05 eV (3.9%), and more held layers by 0.03 eV (2.3%), where the percentages are of those energies' mean size. Large adsorbates in the wide cell also shift the top atoms sideways, by up to 0.5 Å, which those tests don't cover. ", "method": "Plane-wave PAW DFT in our DFT code. rev-vdW-DF2 made the structures and vibrations, from starts that learned potentials proposed, and r²SCAN+rVV10, optB88-vdW and RPBE are single points on those structures. optB88-vdW is close kin to rev-vdW-DF2, so their agreement shows little, and RPBE has no dispersion, so it binds large fragments too weakly. A star marks what is adsorbed. Each fragment is alone in its cell on a clean face, where a film that grows is crowded and rough. Energies are electronic, with no zero-point energy unless they say so. The slab is Ni40Si40, with its lowest 32 atoms held, in a cell of 1.16 nm² by 25 Å, with a dipole correction. Its k-mesh is 2×2 shifted for structures and 3×3 shifted for energies, which are extrapolated from a Gaussian smearing of 0.2 eV. Each energy had a search for lower electronic states. rev-vdW-DF2's also tested for a magnet, and the other methods have spin only where it found one. Wavenumbers are with the slab held still, so by the reduced mass the stretch of a bond to one of its atoms is too low, by up to about half where that atom is much the lighter. Reactants and products are each at their lowest found, and apart, from runs that aren't among those timed here. Free molecules and solids were relaxed in rev-vdW-DF2 too, in cells and meshes of their own, and each method has one cutoff for them and the slab. Atoms count as bonded within 1.22 times the sum of their covalent radii plus 0.1 Å, and hollows of different stacking aren't told apart.", "search": "The learned potential PET-MAD began 18 scans and 40 guesses with the bonds half made, and refined the lowest, which it also tried at 24 other places. Another learned potential climbed from 32 copies of the lowest tops. DFT tried 4 of the lowest paths, and a lower one may exist. Moves between sites and conformers are taken to be faster than the step. One calculator jumped between all these structures, which is the likely cause of any warning on its trajectory's energy.", "known_errors": ["Against 15 barriers of small molecules on Ru, Rh, Ir and NiAl, derived from measurements (three are those of functionals that match molecular beams, one of them RPBE), the mean absolute error was 0.41 eV (46% of the mean size) in rev-vdW-DF2, 0.50 (55%) in r²SCAN+rVV10, 0.35 (39%) in optB88-vdW and 0.16 (18%) in RPBE. On average rev-vdW-DF2 put the 7 from the gas 0.56 eV (77%) too low, the 5 splittings on the surface 0.29 eV (31%) too low and the 3 recombinations 0.28 eV (22%) too high. In rev-vdW-DF2, 29 differences between them of over 0.2 eV (0.87 on average) were 58% off, and 86% had the right sign. So rev-vdW-DF2 missed our pass mark (0.2 eV and 25%, with differences under 50% off and 85% right in sign). RPBE met it. Trends between faces are barely tested. No measured case had a halogen, a precursor or a large ligand, or was on Mo or a silicide.", "A random 162 steps were searched again on PET-MAD alone, about three times as hard and from another seed. In rev-vdW-DF2 its top was over 0.1 eV lower (about 14% of a typical barrier) in 24, and that much higher in 11. Only 10 of the lower ones were converged saddles that lead to the products, and those were at most 0.5 eV lower.", "As a test of the program alone, VASP made r²SCAN+rVV10 single points on the same structures for 1099 steps of smaller fragments without spin. Its barriers differed from our DFT code's by a mean 0.004 eV (0.6% of their mean size), and by at most 0.03."], "outcome": "The top is a saddle that was converged on DFT's forces, with a negative curvature along its mode. DFT relaxations from its two sides gave the structures before and after it. Those could stop at 0.05 eV/Å, so either may be a shelf and no true minimum.", "top_above_the_reactants_eV": {"rev-vdW-DF2": 0.66, "r²SCAN+rVV10": 0.7, "optB88-vdW": 0.7, "RPBE": 0.88, "range": "0.22 eV, 30% of their mean size (0.04 eV without RPBE)"}, "top_above_the_free_molecule_eV": {"rev-vdW-DF2": 0.0, "r²SCAN+rVV10": -0.03, "optB88-vdW": 0.02, "RPBE": 0.86, "range": "0.89 eV, 391% of their mean size (0.05 eV without RPBE)", "signs": "too near zero to tell"}, "reaction_energy_eV": {"rev-vdW-DF2": -1.8, "r²SCAN+rVV10": -2.09, "optB88-vdW": -1.77, "RPBE": -1.62, "range": "0.47 eV, 26% of their mean size (0.32 eV without RPBE)", "signs": "agree"}, "rates": {"about": "By transition-state theory, at kT/h over the highest in free energy of the top and the two sides, with no tunnelling, diffusion or count of equivalent paths. Where two fragments meet, a constant is per site, and is to be multiplied by both coverages. The adsorbate's atoms vibrate harmonically on a rigid slab, with imaginary modes and those under 50 cm⁻¹ raised to that, which understates the entropy of what is loosely bound.", "°C": [200, 300, 400], "forward": {"rev-vdW-DF2_zero_point_change_to_the_top_eV": -0.06, "rev-vdW-DF2_prefactor_over_the_top_at_300_°C_per_s": "9.7e+11", "log10_rate_constant_per_s": {"rev-vdW-DF2": [5.5, 6.6, 7.5], "r²SCAN+rVV10": [5.0, 6.3, 7.2], "optB88-vdW": [5.1, 6.3, 7.2], "RPBE": [3.2, 4.7, 5.8], "range": [2.3, 1.9, 1.7], "range_without_RPBE": [0.5, 0.3, 0.3]}}, "backward": {"rev-vdW-DF2_zero_point_change_to_the_top_eV": -0.04, "rev-vdW-DF2_prefactor_over_the_top_at_300_°C_per_s": "6.8e+12", "log10_rate_constant_per_s": {"rev-vdW-DF2": [-13.0, -8.4, -5.2], "r²SCAN+rVV10": [-16.6, -11.4, -7.7], "optB88-vdW": [-13.1, -8.5, -5.3], "RPBE": [-13.4, -8.7, -5.5], "range": [3.6, 3.0, 2.5], "range_without_RPBE": [3.6, 3.0, 2.5]}}, "from_the_gas": {"about": "Of an ideal gas that is trapped at every collision, and then either leaves or takes this step, on 15 sites a nm².", "collisions_per_site_and_s_at_10_Pa": [6800.0, 6200.0, 5700.0], "log10_chance_per_collision": {"rev-vdW-DF2": [-3.1, -3.0, -2.9], "r²SCAN+rVV10": [-2.8, -2.8, -2.7], "optB88-vdW": [-3.3, -3.1, -3.0], "RPBE": [-12.3, -10.5, -9.3], "range": [9.5, 7.7, 6.6], "range_without_RPBE": [0.5, 0.3, 0.3]}}}, "in_rev-vdW-DF2": {"apart": {"CH3I*": "I to 1 Ni", "CH3*": "C to 1 Si", "I*": "I to 1 Ni and 2 Si"}, "along_the_path": {"before": {"eV_against_the_top_on_the_structures_mesh": -0.6, "parting_C1–I5_Å": 2.18, "bonded": "I to 1 Ni"}, "top": {"eV_against_the_top_on_the_structures_mesh": 0.0, "parting_C1–I5_Å": 2.49, "bonded": "I to 2 Ni"}, "after": {"eV_against_the_top_on_the_structures_mesh": -1.33, "parting_C1–I5_Å": 4.55, "bonded": "C to 2 Ni; I to 1 Ni and 1 Si"}}, "at_the_top": {"bonds_to_the_slab_Å": {"I5–Ni(s)": [2.59, 2.63]}, "own_bonds_Å": {"C1–H2": 1.09, "C1–H3": 1.1, "C1–H4": 1.09, "C1–I5": 2.49}, "bader_charge_e": -0.06, "bader_charges_e": {"C1": -0.2, "H2": 0.06, "H3": 0.04, "H4": 0.06, "I5": -0.01}, "work_function_eV": {"clean": 5.01, "with_it": 4.47}, "d_band_centre_of_the_bonded_atoms_when_clean_eV": -1.77, "largest_move_of_a_slab_atom_Å": 0.3, "wavenumbers_cm-1": "248i 38 67 96 111 198 203 574 719 1041 1327 1372 2887 3056 3137", "structure_Å": "C1 0.00 0.00 2.49; H2 0.69 -0.69 2.98; H3 0.48 0.58 1.68; H4 -0.58 0.64 3.15; I5 -1.86 -1.63 2.14; Ni(s) -1.13 -2.93 0.03; Ni(s) -0.63 -0.39 0.16"}}, "notes": ["No barrier was sought between the gas and its adsorbed state."], "run_times": ["a search for a fragment's poses with the learned potential PET-MAD (85 atoms): 339 s on 16 vCPUs (Intel Xeon).", "a search for a step's saddles with the learned potential PET-MAD (85 atoms): 1,716 s on 16 vCPUs (Intel Xeon).", "rev-vdW-DF2 search for a saddle and its ends in our DFT code, with the learned potential PET-MAD choosing the steps, 2 runs (85 atoms): 1,037 to 1,237 s each on 16 vCPUs (Intel Xeon).", "rev-vdW-DF2 relaxation of a slab in our DFT code (80 atoms): 40 s on 16 vCPUs (Intel Xeon).", "rev-vdW-DF2 single point on a slab in our DFT code, with a search for lower electronic states, 3 runs (80 to 85 atoms): 38 to 589 s each on 16 vCPUs (Intel Xeon).", "r²SCAN+rVV10 single point on a slab in our DFT code, with a search for lower electronic states, 2 runs (80 to 85 atoms): 123 to 477 s each on 16 vCPUs (AMD EPYC, Intel Xeon).", "optB88-vdW single point on a slab in our DFT code, with a search for lower electronic states, 2 runs (80 to 85 atoms): 35 to 106 s each on 16 vCPUs (AMD EPYC, Intel Xeon).", "RPBE single point on a slab in our DFT code, with a search for lower electronic states, 2 runs (80 to 85 atoms): 28 to 176 s each on 16 vCPUs (AMD EPYC, Intel Xeon).", "searches for saddles and their ends with a learned potential, and not DFT (85 atoms): 41 s on one shared H100.", "rev-vdW-DF2 force constants of an adsorbate by finite differences in our DFT code (85 atoms): 442 s on 16 vCPUs (AMD EPYC)."]}